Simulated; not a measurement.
{"series": "Hf0.75Zr0.25O2 with 2n Y on cation sites and n anion vacancies, in a cell of 32 formula units, stress-free", "what_changes": "the number n", "about": "These values are gathered from the members' own records, and the series may have further members that aren't given here. A pair of members is compared in the methods that have both. The methods disagree on it if two put it in opposite orders, each by more than any stated margin, and it's otherwise too close to tell if one is within that margin. Signs are counted likewise. A percentage is null where the mean size is within the margin. Agreement between methods doesn't show that they're right.", "quantities": [{"quantity": "the monoclinic (P2₁/c) phase's energy over the polar phase's, in meV per formula unit", "methods_and_checks": ["DFT, from structures that the learned potential PET-MAD proposed. Each semilocal functional has its own relaxations, and any other method is a single point on those of r²SCAN+rVV10. The nearest checks against measurements follow, for r²SCAN+rVV10. The tetragonal phase's energy over the monoclinic's at 0 K, against the heats of that change in hot HfO2 and ZrO2: 28% too high on 2 values (mark 30%); the change is 98% off. This missed our marks. Whether the dopants with which one lab found a high remanent polarisation (Y, La, Sr, Ba, Nd, Sm and Er) favour polar over monoclinic HfO2, at 6.25%, more than those with a low one (Al, Ga, In, Mg, Co and Ni): 42 of 42 pairs go the right way. This met our marks. The order within either group wasn't tested. Which way HfO2's phases move with more Y, Sr, Ba, Mg or Ce, against experiment: 5 of 6 go the right way. This met our marks. The wrong one is Mg's."], "members": [{"member": "n = 0 (Hf24Zr8O64)", "r²SCAN+rVV10": -41.5, "r²SCAN": -58.7, "PBEsol": -58.6, "LDA": -46.8, "HSE06": -67.5}, {"member": "n = 2 (Hf21Zr7Y4O62)", "r²SCAN": -31.6, "PBEsol": -30.8, "LDA": -17.2, "HSE06": -41.6}]}, {"quantity": "the tetragonal (P4₂/nmc) phase's energy over the polar phase's, in meV per formula unit", "methods_and_checks": ["DFT, from structures that the learned potential PET-MAD proposed. Each semilocal functional has its own relaxations, and any other method is a single point on those of r²SCAN+rVV10. The nearest checks against measurements follow, for r²SCAN+rVV10. The tetragonal phase's energy over the monoclinic's at 0 K, against the heats of that change in hot HfO2 and ZrO2: 28% too high on 2 values (mark 30%); the change is 98% off. This missed our marks. Whether the dopants with which one lab found a high remanent polarisation (Y, La, Sr, Ba, Nd, Sm and Er) favour polar over monoclinic HfO2, at 6.25%, more than those with a low one (Al, Ga, In, Mg, Co and Ni): 42 of 42 pairs go the right way. This met our marks. The order within either group wasn't tested. Which way HfO2's phases move with more Y, Sr, Ba, Mg or Ce, against experiment: 5 of 6 go the right way. This met our marks. The wrong one is Mg's."], "members": [{"member": "n = 0 (Hf24Zr8O64)", "r²SCAN+rVV10": 67.5, "r²SCAN": 69.4, "PBEsol": 62.8, "LDA": 53.7, "HSE06": 65.6}, {"member": "n = 2 (Hf21Zr7Y4O62)", "note": "Its own record lists a doubt. Of the Hf and Zr that could have eight bonds in the tetragonal cell, fewer keep them in r²SCAN (38%) than in r²SCAN+rVV10 (90%). So that cell has distorted there, and part of the difference between the functionals is one of structure.", "PBEsol": -6.1, "LDA": -22.7, "HSE06": -2.7}]}, {"quantity": "the polar phase's gap, in eV", "methods_and_checks": ["DFT, from structures that the learned potential PET-MAD proposed. Each semilocal functional has its own relaxations, and any other method is a single point on those of r²SCAN+rVV10. The gap counts a defect's level. The nearest checks against measurements follow. The HSE06 gap, against a film of Hf0.5Zr0.5O2: 6% too high on 1 value (mark 10%). This met our marks."], "members": [{"member": "n = 0 (Hf24Zr8O64)", "r²SCAN+rVV10": 4.68, "r²SCAN": 4.67, "PBEsol": 4.12, "LDA": 4.14, "HSE06": 5.82}, {"member": "n = 2 (Hf21Zr7Y4O62)", "r²SCAN+rVV10": 4.26, "r²SCAN": 4.3, "PBEsol": 3.81, "LDA": 3.81, "HSE06": 5.39}], "agreement": {"margin": 0.03, "all methods": {"on_each_member's_sign": {"agree": 2, "disagree": 0}, "on_each_pair's_order": {"agree": 1, "disagree": 0}}, "r²SCAN against r²SCAN+rVV10": {"on_each_member's_sign": {"agree": 2, "disagree": 0}, "on_each_pair's_order": {"agree": 1, "disagree": 0}, "mean_difference": 0.015, "mean_absolute_difference_as_percent_of_the_mean_size": 0.6, "mean_absolute_difference_in_changes_between_members_as_percent_of_their_mean_size": 11.9}, "PBEsol against r²SCAN+rVV10": {"on_each_member's_sign": {"agree": 2, "disagree": 0}, "on_each_pair's_order": {"agree": 1, "disagree": 0}, "mean_difference": -0.505, "mean_absolute_difference_as_percent_of_the_mean_size": 11.3, "mean_absolute_difference_in_changes_between_members_as_percent_of_their_mean_size": 26.2}, "LDA against r²SCAN+rVV10": {"on_each_member's_sign": {"agree": 2, "disagree": 0}, "on_each_pair's_order": {"agree": 1, "disagree": 0}, "mean_difference": -0.495, "mean_absolute_difference_as_percent_of_the_mean_size": 11.1, "mean_absolute_difference_in_changes_between_members_as_percent_of_their_mean_size": 21.4}, "HSE06 against r²SCAN+rVV10": {"on_each_member's_sign": {"agree": 2, "disagree": 0}, "on_each_pair's_order": {"agree": 1, "disagree": 0}, "mean_difference": 1.14, "mean_absolute_difference_as_percent_of_the_mean_size": 25.4, "mean_absolute_difference_in_changes_between_members_as_percent_of_their_mean_size": 2.4}}}, {"quantity": "the barrier to uniform reversal by the tetragonal structure, in meV per formula unit", "methods_and_checks": ["DFT, from structures that the learned potential PET-MAD proposed. Each semilocal functional has its own relaxations, and any other method is a single point on those of r²SCAN+rVV10. A barrier is its top over the starting state, so it leaves out the larger climb from any lower structure on the way. Barriers have no measured values. The nearest checks against measurements follow, for r²SCAN+rVV10. The steepest slope of a uniform reversal's energy against its polarisation, on the route where it's least, against the coercive fields along c of (111) HfO2 films with Ce, Y or Zr: 7.7 times as large on 5 values (mark 50%). This missed our marks. Films switch by nuclei and moving walls."], "members": [{"member": "n = 0 (Hf24Zr8O64)", "r²SCAN+rVV10": 73.4, "r²SCAN": 72.5, "PBEsol": 69.1, "LDA": 67.3, "HSE06": 69.7}, {"member": "n = 2 (Hf21Zr7Y4O62)", "note": "Its own record lists a doubt. In LDA, the reversed state of the route by the tetragonal structure relaxed to a structure nearer to the tetragonal phase.", "r²SCAN+rVV10": 35.1, "r²SCAN": 37.3, "PBEsol": 32.7, "HSE06": 33.4}], "agreement": {"margin": 2.0, "all methods": {"on_each_member's_sign": {"agree": 2, "disagree": 0}, "on_each_pair's_order": {"agree": 1, "disagree": 0}}, "r²SCAN against r²SCAN+rVV10": {"on_each_member's_sign": {"agree": 2, "disagree": 0}, "on_each_pair's_order": {"agree": 1, "disagree": 0}, "mean_difference": 0.65, "mean_absolute_difference_as_percent_of_the_mean_size": 2.9, "mean_absolute_difference_in_changes_between_members_as_percent_of_their_mean_size": 8.1}, "PBEsol against r²SCAN+rVV10": {"on_each_member's_sign": {"agree": 2, "disagree": 0}, "on_each_pair's_order": {"agree": 1, "disagree": 0}, "mean_difference": -3.35, "mean_absolute_difference_as_percent_of_the_mean_size": 6.2, "mean_absolute_difference_in_changes_between_members_as_percent_of_their_mean_size": 5.0}, "HSE06 against r²SCAN+rVV10": {"on_each_member's_sign": {"agree": 2, "disagree": 0}, "on_each_pair's_order": {"agree": 1, "disagree": 0}, "mean_difference": -2.7, "mean_absolute_difference_as_percent_of_the_mean_size": 5.0, "mean_absolute_difference_in_changes_between_members_as_percent_of_their_mean_size": 5.2}}}, {"quantity": "the barrier to uniform reversal across the cation planes, in meV per formula unit", "methods_and_checks": ["DFT, from structures that the learned potential PET-MAD proposed. Each semilocal functional has its own relaxations, and any other method is a single point on those of r²SCAN+rVV10. A barrier is its top over the starting state, so it leaves out the larger climb from any lower structure on the way. Barriers have no measured values. The nearest checks against measurements follow, for r²SCAN+rVV10. The steepest slope of a uniform reversal's energy against its polarisation, on the route where it's least, against the coercive fields along c of (111) HfO2 films with Ce, Y or Zr: 7.7 times as large on 5 values (mark 50%). This missed our marks. Films switch by nuclei and moving walls."], "members": [{"member": "n = 0 (Hf24Zr8O64)", "r²SCAN+rVV10": 157.8, "r²SCAN": 171.6, "PBEsol": 161.3, "LDA": 157.1, "HSE06": 190.7}, {"member": "n = 2 (Hf21Zr7Y4O62)", "r²SCAN+rVV10": 174.8, "r²SCAN": 182.8, "PBEsol": 170.4, "LDA": 171.7, "HSE06": 197.7}], "agreement": {"margin": 2.0, "all methods": {"on_each_member's_sign": {"agree": 2, "disagree": 0}, "on_each_pair's_order": {"agree": 1, "disagree": 0}}, "r²SCAN against r²SCAN+rVV10": {"on_each_member's_sign": {"agree": 2, "disagree": 0}, "on_each_pair's_order": {"agree": 1, "disagree": 0}, "mean_difference": 10.9, "mean_absolute_difference_as_percent_of_the_mean_size": 6.6, "mean_absolute_difference_in_changes_between_members_as_percent_of_their_mean_size": 34.1}, "PBEsol against r²SCAN+rVV10": {"on_each_member's_sign": {"agree": 2, "disagree": 0}, "on_each_pair's_order": {"agree": 1, "disagree": 0}, "mean_difference": -0.45, "mean_absolute_difference_as_percent_of_the_mean_size": 2.4, "mean_absolute_difference_in_changes_between_members_as_percent_of_their_mean_size": 46.5}, "LDA against r²SCAN+rVV10": {"on_each_member's_sign": {"agree": 2, "disagree": 0}, "on_each_pair's_order": {"agree": 1, "disagree": 0}, "mean_difference": -1.9, "mean_absolute_difference_as_percent_of_the_mean_size": 1.1, "mean_absolute_difference_in_changes_between_members_as_percent_of_their_mean_size": 14.1}, "HSE06 against r²SCAN+rVV10": {"on_each_member's_sign": {"agree": 2, "disagree": 0}, "on_each_pair's_order": {"agree": 1, "disagree": 0}, "mean_difference": 27.9, "mean_absolute_difference_as_percent_of_the_mean_size": 16.8, "mean_absolute_difference_in_changes_between_members_as_percent_of_their_mean_size": 58.8}}}, {"quantity": "the barrier on the lowest free path found, in meV per formula unit", "methods_and_checks": ["DFT, from structures that the learned potential PET-MAD proposed. Each semilocal functional has its own relaxations, and any other method is a single point on those of r²SCAN+rVV10. A barrier is its top over the starting state, so it leaves out the larger climb from any lower structure on the way. On a free path the rows of atoms needn't reverse in step, so its barrier depends on the cell's size. The main method is r²SCAN+rVV10. The other methods have only the saddle that is highest in the main one. Barriers have no measured values. The nearest checks against measurements follow, for r²SCAN+rVV10. The steepest slope of a uniform reversal's energy against its polarisation, on the route where it's least, against the coercive fields along c of (111) HfO2 films with Ce, Y or Zr: 7.7 times as large on 5 values (mark 50%). This missed our marks. Films switch by nuclei and moving walls."], "members": [{"member": "n = 0 (Hf24Zr8O64)", "r²SCAN+rVV10": 58.7, "r²SCAN": 63.3, "PBEsol": 58.1, "LDA": 57.7}, {"member": "n = 2 (Hf21Zr7Y4O62)", "note": "Its rows are in step at its top. Its own record lists a doubt. In LDA no saddle was found near the free path's top, so it has no value there.", "r²SCAN+rVV10": 32.8, "r²SCAN": 33.5, "PBEsol": 30.6, "HSE06": 30.6}]}, {"quantity": "the polarisation that reverses by the tetragonal structure, in μC/cm²", "methods_and_checks": ["DFT, from structures that the learned potential PET-MAD proposed. Each semilocal functional has its own relaxations, and any other method is a single point on those of r²SCAN+rVV10. The nearest checks against measurements follow, for r²SCAN+rVV10. The polarisation by the tetragonal route, against spontaneous ones inferred from Y-doped HfO2 films: 12% off on 3 values (mark 20%). This met our marks. That polarisation, against √3 times the remanent one of (111) HfO2 films with Ce, Y or Zr: 2.1 times as large on 5 values (mark 20%); the changes are 46% off; 2 of 2 go the right way. This missed our marks. A remanent value counts only the part of a film that is polar and switches."], "members": [{"member": "n = 0 (Hf24Zr8O64)", "r²SCAN+rVV10": 53.8, "r²SCAN": 52.1, "PBEsol": 54.4, "LDA": 56.7}, {"member": "n = 2 (Hf21Zr7Y4O62)", "note": "Its own record lists a doubt. In LDA, the reversed state of the route by the tetragonal structure relaxed to a structure nearer to the tetragonal phase.", "r²SCAN+rVV10": 37.0, "r²SCAN": 36.3, "PBEsol": 37.5}], "agreement": {"margin": 0.3, "all methods": {"on_each_member's_sign": {"agree": 2, "disagree": 0}, "on_each_pair's_order": {"agree": 1, "disagree": 0}}, "r²SCAN against r²SCAN+rVV10": {"on_each_member's_sign": {"agree": 2, "disagree": 0}, "on_each_pair's_order": {"agree": 1, "disagree": 0}, "mean_difference": -1.2, "mean_absolute_difference_as_percent_of_the_mean_size": 2.6, "mean_absolute_difference_in_changes_between_members_as_percent_of_their_mean_size": 6.0}, "PBEsol against r²SCAN+rVV10": {"on_each_member's_sign": {"agree": 2, "disagree": 0}, "on_each_pair's_order": {"agree": 1, "disagree": 0}, "mean_difference": 0.55, "mean_absolute_difference_as_percent_of_the_mean_size": 1.2, "mean_absolute_difference_in_changes_between_members_as_percent_of_their_mean_size": 0.6}}}, {"quantity": "the polarisation that reverses across the cation planes, in μC/cm²", "methods_and_checks": ["DFT, from structures that the learned potential PET-MAD proposed. Each semilocal functional has its own relaxations, and any other method is a single point on those of r²SCAN+rVV10. The nearest checks against measurements follow, for r²SCAN+rVV10. The polarisation by the tetragonal route, against spontaneous ones inferred from Y-doped HfO2 films: 12% off on 3 values (mark 20%). This met our marks. That polarisation, against √3 times the remanent one of (111) HfO2 films with Ce, Y or Zr: 2.1 times as large on 5 values (mark 20%); the changes are 46% off; 2 of 2 go the right way. This missed our marks. A remanent value counts only the part of a film that is polar and switches."], "members": [{"member": "n = 0 (Hf24Zr8O64)", "r²SCAN+rVV10": 67.8, "r²SCAN": 68.9, "PBEsol": 67.3, "LDA": 67.1}, {"member": "n = 2 (Hf21Zr7Y4O62)", "r²SCAN+rVV10": 70.4, "r²SCAN": 70.6, "PBEsol": 70.2, "LDA": 71.6}], "agreement": {"margin": 0.3, "all methods": {"on_each_member's_sign": {"agree": 2, "disagree": 0}, "on_each_pair's_order": {"agree": 1, "disagree": 0}}, "r²SCAN against r²SCAN+rVV10": {"on_each_member's_sign": {"agree": 2, "disagree": 0}, "on_each_pair's_order": {"agree": 1, "disagree": 0}, "mean_difference": 0.65, "mean_absolute_difference_in_changes_between_members_as_percent_of_their_mean_size": 34.6}, "PBEsol against r²SCAN+rVV10": {"on_each_member's_sign": {"agree": 2, "disagree": 0}, "on_each_pair's_order": {"agree": 1, "disagree": 0}, "mean_difference": -0.35, "mean_absolute_difference_as_percent_of_the_mean_size": 0.5, "mean_absolute_difference_in_changes_between_members_as_percent_of_their_mean_size": 11.5}, "LDA against r²SCAN+rVV10": {"on_each_member's_sign": {"agree": 2, "disagree": 0}, "on_each_pair's_order": {"agree": 1, "disagree": 0}, "mean_difference": 0.25, "mean_absolute_difference_as_percent_of_the_mean_size": 1.4, "mean_absolute_difference_in_changes_between_members_as_percent_of_their_mean_size": 73.1}}}]}